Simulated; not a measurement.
{"formula": "Ir3Au2In8", "space_group": "Cmmm", "property": "orbital make-up of the electronic states", "method": {"name": "r²SCAN, with Löwdin's projections of the states", "program": "our DFT code", "known_error": "In our tests on 61 crystals, our DFT code and VASP agreed within 0.05 eV on a centre and 1 point on a share nine times in ten, but another choice of orbitals often changes a share by 10 to 60% of itself, and typically moves a centre by 0.1 eV, or by 0.3 for an early metal's d and 0.7 for a metal's p."}, "notes": ["Our DFT code projects the states on free atoms' orbitals, made orthogonal by Löwdin's method, and our own script averages over energy, so counts and shares are approximate.", "A shell's centre is the mean energy of the middle 80% of its filled states, over all its element's atoms, and its marks are the means around their 10% and 90% points. Its count includes its share of the bonds, so a formally empty shell has one too.", "Energies are from the Fermi level, and states are counted down to −12 eV, or −17 for In 5s and In 5p. A shell may have gaps between its marks, so its centre is a mean and needn't be a level. Weight in a distant band can pull a mark far out, and the centre too.", "Densities of states are of both spins, and are converged to about 5%, except beside narrow peaks and in dips. Those at the Fermi level are averaged over about 0.1 eV, so beside a steep edge they take in its tail.", "The rest of the states lies in shells that aren't named, such as most elements' outer s, or in no orbital, as between the atoms. Most metals' empty p shells aren't projected on, so their neighbours' counts and shares take in part of that weight.", "These states are calculated without spin–orbit coupling, which would split Au 5d, In 5p and Ir 5d."], "structure": {"cell": {"a": 9.082, "b": 13.139, "c": 4.539}, "sites": [["Ir", "2a", 0, 0, 0], ["Ir", "4h", 0.2418, 0, 0.5], ["Au", "4i", 0, 0.2529, 0], ["In", "4j", 0, 0.1267, 0.5], ["In", "4j", 0, 0.3858, 0.5], ["In", "8p", 0.244, 0.3804, 0]], "relaxed_in": "r²SCAN", "starting_structure": "a calculated one from the Alexandria database"}, "values": {"filled_shells": {"Ir 5d": {"electrons_per_atom": 8.2, "centre_eV": -2.52, "lower_mark_eV": -4.7, "upper_mark_eV": -1.1}, "Au 5d": {"electrons_per_atom": 9.5, "centre_eV": -5.44, "lower_mark_eV": -6.5, "upper_mark_eV": -4.2}, "In 5s": {"electrons_per_atom": 1.1, "centre_eV": -6.24, "lower_mark_eV": -9.1, "upper_mark_eV": -2.0}, "In 5p": {"electrons_per_atom": 2.0, "centre_eV": -3.84, "lower_mark_eV": -7.9, "upper_mark_eV": -0.8}}, "states_at_the_fermi_level_per_eV_per_atom": 0.3, "mean_states_per_eV_per_atom_in_ranges_from_the_fermi_level": {"−1.5 to 0 eV": 0.48, "−0.3 to 0 eV": 0.31, "0 to 0.3 eV": 0.31, "0 to 1.5 eV": 0.32}, "shares_at_the_fermi_level_percent": {"In 5p": 44, "Ir 5d": 29, "In 5s": 14, "Au 5d": 4, "the rest": 9}, "states_at_the_fermi_level_per_eV_per_atom_of_its_element": {"Ir 5d": 0.37, "Au 5d": 0.079, "In 5s": 0.069, "In 5p": 0.21}}, "ground_state": {"method": "r²SCAN", "program": "our DFT code", "energy_above_hull_meV_per_atom": 29, "magnetic_order": "none"}, "notes_on_the_results": {"notes": ["Within 1.5 eV of the Fermi level the density of states, per eV and atom and averaged over about 0.1 eV, is highest (0.75) at the lower end of that range. Within 1.5 eV of the Fermi level it is lowest (0.28) at +0.55 eV."]}, "run_times": {"this_property": ["Our DFT code, r²SCAN single point with density of states (13 atoms, 200 k-points, 1,215-point k-mesh for the density of states): 77 s on 16 vCPUs (Intel Xeon)."]}}